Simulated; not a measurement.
{"series": "Loss of Me from BiMeₙ as a radical, in the gas", "what_changes": "the number of ligands, n", "about": "These values are gathered from the members' own records, and the series may have further members that aren't given here. A pair of members is compared in the methods that have both. The methods disagree on it if two put it in opposite orders, each by more than any stated margin, and it's otherwise too close to tell if one is within that margin. Signs are counted likewise. A percentage is null where the mean size is within the margin. Agreement between methods doesn't show that they're right.", "quantities": [{"quantity": "the reaction's enthalpy at 298 K, in kJ/mol", "methods_and_checks": ["Single points, in Gaussian bases, on PBE0-D3(BJ) structures, with shared vibrational and spin–orbit terms. CCSD(T) is in a triple-zeta basis, with MP2's correction to quadruple zeta. A member may never have been made. The check that follows covers only the members that are marked as within it. On 36 measured main-group bond enthalpies (nearly all to H, halogens or alkyls, and none of them to Ga or In), ωB97M-V is off by a mean of 10 kJ/mol (3.1%), and passes the marks that were set beforehand."], "members": [{"member": "BiMe3", "ωB97M-V": 213.4, "PBE0-D3(BJ)": 211.0, "r²SCAN-D4": 195.4, "ωB97M(2)": 219.3, "CCSD(T)": 214.6}, {"member": "BiMe2", "ωB97M-V": 168.5, "PBE0-D3(BJ)": 166.0, "r²SCAN-D4": 150.4, "ωB97M(2)": 170.6, "CCSD(T)": 164.4}, {"member": "BiMe", "ωB97M-V": 170.1, "PBE0-D3(BJ)": 169.7, "r²SCAN-D4": 155.5, "ωB97M(2)": 169.8, "CCSD(T)": 162.3}], "agreement": {"margin": 4.0, "all methods": {"on_each_member's_sign": {"agree": 3, "disagree": 0}, "on_each_pair's_order": {"agree": 2, "disagree": 0, "too_close_to_tell": 1}}, "PBE0-D3(BJ) against ωB97M-V": {"on_each_member's_sign": {"agree": 3, "disagree": 0}, "on_each_pair's_order": {"agree": 2, "disagree": 0, "too_close_to_tell": 1}, "mean_difference": -1.77, "mean_absolute_difference_as_percent_of_the_mean_size": 1.0, "mean_absolute_difference_in_changes_between_members_as_percent_of_their_mean_size": 4.7}, "r²SCAN-D4 against ωB97M-V": {"on_each_member's_sign": {"agree": 3, "disagree": 0}, "on_each_pair's_order": {"agree": 2, "disagree": 0, "too_close_to_tell": 1}, "mean_difference": -16.9, "mean_absolute_difference_as_percent_of_the_mean_size": 9.2, "mean_absolute_difference_in_changes_between_members_as_percent_of_their_mean_size": 7.8}, "ωB97M(2) against ωB97M-V": {"on_each_member's_sign": {"agree": 3, "disagree": 0}, "on_each_pair's_order": {"agree": 2, "disagree": 0, "too_close_to_tell": 1}, "mean_difference": 2.57, "mean_absolute_difference_as_percent_of_the_mean_size": 1.5, "mean_absolute_difference_in_changes_between_members_as_percent_of_their_mean_size": 13.8}, "CCSD(T) against ωB97M-V": {"on_each_member's_sign": {"agree": 3, "disagree": 0}, "on_each_pair's_order": {"agree": 2, "disagree": 0, "too_close_to_tell": 1}, "mean_difference": -3.57, "mean_absolute_difference_as_percent_of_the_mean_size": 2.4, "mean_absolute_difference_in_changes_between_members_as_percent_of_their_mean_size": 20.0}}}, {"quantity": "the length of the bond that breaks, in Å", "methods_and_checks": ["Relaxed in PBE0-D3(BJ), in the DFT code. On 33 measured gas-phase bond lengths, PBE0-D3(BJ) is off by a mean of 0.009 Å (0.5%), and passes the marks that were set beforehand."], "members": [{"member": "BiMe3", "PBE0-D3(BJ)": 2.251}, {"member": "BiMe2", "PBE0-D3(BJ)": 2.254}, {"member": "BiMe", "PBE0-D3(BJ)": 2.258}]}]}